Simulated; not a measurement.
{"formula": "HfMn6Al6", "space_group": "Imm2", "property": "altermagnetism and spin splitting", "method": {"name": "r²SCAN", "program": "dft", "known_error": "Its classing of a given order agreed with a second analysis for all 137 antiferromagnets in our tests, so it is as sure as the calculated order and structure."}, "notes": ["The values leave out spin–orbit coupling.", "The remaining notes are on the crystal's structure and ground state.", "r²SCAN can give a metal moments that are too large, or that the real one lacks, and can choose the wrong order."], "values": {"is_altermagnet": false, "largest_spin_moment_within_a_sphere_μB": 2.96, "best_other_order_less_best_altermagnet_meV_per_magnetic_atom": -56}, "structure": {"cell": {"a": 8.613, "b": 8.839, "c": 5.048}, "sites": [["Hf", "2a", 0, 0, 0], ["Mn", "4c", 0.2363, 0, 0.4982], ["Mn", "8e", 0.2487, 0.254, 0.7652], ["Al", "4c", 0.3409, 0, 0.9826], ["Al", "4d", 0, 0.1824, 0.5144], ["Al", "4d", 0, 0.3479, 0.0287]], "relaxed_in": "r²SCAN", "starting_structure": "a calculated one from the Alexandria database"}, "ground_state": {"method": "r²SCAN", "program": "dft", "energy_above_hull_meV_per_atom": 66, "magnetic_order": "antiferromagnetic"}, "notes_on_the_results": {"notes": ["In the calculated order, spins are opposed in all of the Mn1–Mn2 pairs at 2.48 Å and in all of the Mn2–Mn2 pairs at 2.52 Å. An element's sites are numbered as they come in the structure. The real crystal's pattern can be another.", "It isn't an altermagnet, since a translation takes one spin's atoms to the other's, which makes the two spins' bands the same at every k-point. Of the orders that were searched, the best altermagnet lies 56 meV per Mn higher. That compares the best order of each sort on the structure and k-points of the search's rougher runs, and so leaves out what each gains by relaxing.", "The remaining notes are on the crystal's structure and ground state.", "The crystal's relaxation began in space group Immm with 13 atoms in the primitive cell, and didn't keep that symmetry."]}}